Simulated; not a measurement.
{"formula": "Sr3LaAl8", "space_group": "P3m1", "property": "Bader charges", "method": {"name": "r²SCAN, with Bader's analysis of the density", "program": "our DFT code", "known_error": "In our tests on over 100 crystals, our DFT code's and VASP's mean charges of an element differed by 0.01 e in the median, and by about 0.3 e at most, in perchlorates, where our DFT code's match a calculation with all the electrons."}, "notes": ["Sites are numbered by element in the order of the structure's list, and are given only where an element's atoms differ by 0.05 e or more.", "A Bader charge is not an oxidation state: in a salt it's usually smaller, and in an alloy it also counts how the atoms share the space.", "Our own script averages the atoms' charges, and gives any maximum of the density on a bond between two like atoms of a non-metal or metalloid to those atoms.", "Electrons between the atoms, as in an electride, count as an atom's unless the density has a maximum there."], "caution": "The crystal's structure or ground state is in some doubt; see the notes after the results.", "structure": {"cell": {"a": 5.825, "c": 9.527}, "sites": [["La", "1a", 0, 0, 0], ["Sr", "1a", 0, 0, 0.3633], ["Sr", "1b", "1/3", "2/3", 0.4965], ["Sr", "1b", "1/3", "2/3", 0.8619], ["Al", "1c", "2/3", "1/3", 0.4356], ["Al", "1c", "2/3", "1/3", 0.9308], ["Al", "3d", 0.4986, 0.5014, 0.1764], ["Al", "3d", 0.8361, 0.1639, 0.6833]], "relaxed_in": "r²SCAN", "starting_structure": "a guess, made by putting other elements into a known structure and scaling its cell"}, "values": {"mean_charges_e": {"Sr": 1.21, "La": 1.13, "Al": -0.59}, "charges_of_unlike_sites_e": {"Al1": -0.57, "Al2": -0.44, "Al3": -0.61, "Al4": -0.63}, "mean_basin_volumes_Å3": {"La": 24.8, "Sr": 19.3, "Al": 24.6}}, "ground_state": {"method": "r²SCAN", "program": "our DFT code", "energy_above_hull_meV_per_atom": 40, "magnetic_order": "none"}, "notes_on_the_results": {"notes": ["The remaining notes are on the crystal's structure and ground state.", "Another structure of this formula, one from Alexandria in space group R3m, lies 26 meV per atom below the crystal."]}, "run_times": {"this_property": ["Our DFT code, r²SCAN single point with Bader charges (12 atoms, 450 k-points): 15 s on 16 vCPUs (AMD EPYC)."]}}